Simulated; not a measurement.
{"series": "Core levels of bare silicides and aluminides", "what_changes": "the compound", "about": "These values are gathered from the members' own records, and the series may have further members that aren't given here. A pair of members is compared in the methods that have both. The methods disagree on it if two put it in opposite orders, each by more than any stated margin, and it's otherwise too close to tell if one is within that margin. Signs are counted likewise. A percentage is null where the mean size is within the margin. Agreement between methods doesn't show that they're right.", "quantities": [{"quantity": "shift from the substrate's own line, of a top atom of the substrate's cation, metal or semiconductor, in eV", "methods_and_checks": ["Plane-wave PAW DFT in VASP 6.6.1, as the difference of total energies with and without a core hole, corrected on a surface for the hole's periodic images. Each functional takes the same structure, which r²SCAN+rVV10 in our DFT code relaxed, mostly from a learned potential's proposal. Each element's binding energies are tied to one measured line, so the functionals' agreement on their size shows little, and it's their changes between members that test them. The runs have a frozen core, and on our test molecules r²SCAN's 2p shifts of Al, Si, P and S were on average 6 to 7% larger than all-electron PySCF's, by up to 0.6 eV, and some metals' were off by as large a share or more. A small shift whose initial- and final-state parts nearly cancel can be off by a larger one. A member with unlike atoms of an element gives the sort that its note names. Unless the quantity names an element, that atom can be of another element from one member to the next, as the one that binds comes first. Outside metals each face has its own zero, its vacuum level, so a change of binding energy between faces includes that of their potentials, and spectra wouldn't show it as it stands. Members can differ in their site and coverage, and their own records have the known errors."], "members": [{"member": "bare C54-TiSi₂(001)", "note": "2p3/2 of Si bonded to 2 Si and 4 Ti; its sort is unchecked against measurements", "r²SCAN": 0.07, "RPBE": 0.05, "PBEsol": 0.11}, {"member": "bare CoSi₂(111), ending in a Si–Co–Si trilayer", "note": "2p3/2 of Si bonded to 3 Co and 3 Si; its sort is unchecked against measurements", "r²SCAN": -0.85, "RPBE": -0.82, "PBEsol": -0.75}, {"member": "bare NiSi(010), in the setting Pnma, whose b is the shortest axis", "note": "2p3/2 of Si bonded to 4 Ni and Si; its sort is unchecked against measurements", "r²SCAN": -0.58, "RPBE": -0.57, "PBEsol": -0.49}, {"member": "bare NiAl(110)", "note": "2p3/2 of Al bonded to 6 Ni and 4 Al; its sort is unchecked against measurements", "r²SCAN": -0.17, "RPBE": -0.15, "PBEsol": -0.1}, {"member": "bare RuAl(110)", "note": "3d5/2 of Ru bonded to 6 Al and 4 Ru; its sort is unchecked against measurements", "r²SCAN": -0.13, "RPBE": -0.14, "PBEsol": -0.12}], "agreement": {"margin": 0.1, "all methods": {"on_each_member's_sign": {"agree": 3, "disagree": 0, "too_close_to_tell": 2}, "on_each_pair's_order": {"agree": 9, "disagree": 0, "too_close_to_tell": 1}}, "RPBE against r²SCAN": {"on_each_member's_sign": {"agree": 4, "disagree": 0, "too_close_to_tell": 1}, "on_each_pair's_order": {"agree": 9, "disagree": 0, "too_close_to_tell": 1}, "mean_difference": 0.006, "mean_absolute_difference_as_percent_of_the_mean_size": 5.0, "mean_absolute_difference_in_changes_between_members_as_percent_of_their_mean_size": 5.7}, "PBEsol against r²SCAN": {"on_each_member's_sign": {"agree": 3, "disagree": 0, "too_close_to_tell": 2}, "on_each_pair's_order": {"agree": 9, "disagree": 0, "too_close_to_tell": 1}, "mean_difference": 0.062, "mean_absolute_difference_as_percent_of_the_mean_size": 17.2, "mean_absolute_difference_in_changes_between_members_as_percent_of_their_mean_size": 10.0}}}]}